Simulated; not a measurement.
{"formula": "Ba8SbP4", "space_group": "F-43m", "property": "Bader charges", "method": {"name": "r²SCAN+rVV10, with Bader's analysis of the density", "program": "our DFT code", "known_error": "In our tests on over 100 crystals, our DFT code's and VASP's mean charges of an element differed by 0.01 e in the median, and by about 0.3 e at most, in perchlorates, where our DFT code's match a calculation with all the electrons."}, "notes": ["Sites are numbered by element in the order of the structure's list, and are given only where an element's atoms differ by 0.05 e or more.", "A Bader charge is not an oxidation state: in a salt it's usually smaller, and in an alloy it also counts how the atoms share the space.", "Our own script averages the atoms' charges, and gives any maximum of the density on a bond between two like atoms of a non-metal or metalloid to those atoms.", "The values leave out spin–orbit coupling.", "The remaining notes are on the crystal's structure and ground state.", "r²SCAN+rVV10 can choose the wrong magnetic order, or give one to a crystal that really has none."], "caution": "The crystal's structure or ground state is in some doubt; see the notes after the results.", "structure": {"cell": {"a": 13.528}, "sites": [["Ba", "16e", 0.1414, 0.1414, 0.1414], ["Ba", "16e", 0.6117, 0.6117, 0.6117], ["Sb", "4a", 0, 0, 0], ["P", "16e", 0.3784, 0.3784, 0.3784]], "relaxed_in": "r²SCAN+rVV10", "starting_structure": "a calculated one from the Alexandria database"}, "values": {"mean_charges_e": {"Ba": 1.25, "Sb": -1.94, "P": -1.92}, "charges_of_unlike_sites_e": {"Ba1": 1.29, "Ba2": 1.21}, "mean_basin_volumes_Å3": {"Ba": 39.2, "Sb": 91.2, "P": 48.3}, "electrons_outside_the_atoms_per_formula_unit": 0.37}, "ground_state": {"method": "r²SCAN+rVV10", "program": "our DFT code", "energy_above_hull_meV_per_atom": 134, "magnetic_order": "ferromagnetic", "kind_of_order_is_decided_in_this_method": false}, "notes_on_the_results": {"notes": ["The density has maxima away from the nuclei, whose 0.37 electrons per formula unit belong to no atom.", "The basins leave out 3% of the cell, where the density is under 0.001 electrons per bohr³ or belongs to no atom.", "The remaining notes are on the crystal's structure and ground state.", "The magnetic order is undecided, since a rougher run with opposed spins, which are slight within the atomic spheres, ended near or below parallel spins and wasn't followed up.", "In r²SCAN+rVV10, a gap as narrow as this crystal's is often half the real one, or less."]}, "run_times": {"this_property": ["Our DFT code, r²SCAN+rVV10 single point with Bader charges (13 atoms, 4×4×4 k-mesh, spin-polarised): 4.8 min on 4 vCPUs (Intel Xeon)."]}}